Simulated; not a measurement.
{"formula": "BaHgSe2", "space_group": "Pmc2_1", "property": "point defect", "of": {"defect": "Se vacancy", "site": ["Se", "2a", 0, 0.2263, 0.621]}, "method": {"name": "DD-RSH-CAM supercell at one k-point, with the atoms held where r²SCAN+rVV10 left them after a search in PBEsol, and corrected for its size", "program": "VASP 6.6.1, with our DFT code for the band gap and the permittivities, and pydefect 0.10.1 for the correction", "known_error": "Seven anion vacancies' levels were 0.2 eV from measured ones on average."}, "notes": ["Charges from +2 to −2 were calculated, in a supercell of 64 atoms whose images lie 11.6 Å apart. There, at one mean-value k-point, away from Γ, VASP relaxed 15 defect structures with PBEsol, and then, with r²SCAN+rVV10, the best at each charge that the defect held. A relaxation stops, often at its first step in the second functional, once it is predicted to gain under 4 meV more in the first or 8 meV in the second, and that gain is counted. One that runs out of steps may have up to 50 meV left. The size correction (after Kumagai and Oba) uses a static permittivity of 13.6 to 16.4 by axis. Of three sites it is on the one that is lowest at a charge of +2, by 0.29 and 0.82 eV in PBEsol. Its other charges were started only there, and on another site its levels may differ. Of the four sites that Se has, only three were calculated.", "The remaining notes are on the crystal's structure and ground state.", "Without spin–orbit coupling, a narrow gap in r²SCAN+rVV10 of a compound of Sb, Te, Hg or Tl can be too wide as well as too narrow."], "structure": {"cell": {"a": 4.374, "b": 14.906, "c": 7.608}, "sites": [["Ba", "2a", 0, 0.1012, 0], ["Ba", "2a", 0, 0.3916, 0.3201], ["Hg", "2b", 0.5, 0.1433, 0.5066], ["Hg", "2b", 0.5, 0.3515, 0.8395], ["Se", "2a", 0, 0.2263, 0.621], ["Se", "2b", 0.5, 0.0164, 0.2755], ["Se", "2b", 0.5, 0.2603, 0.1116], ["Se", "2b", 0.5, 0.4701, 0.6113]], "relaxed_in": "r²SCAN+rVV10", "starting_structure": "a measured one from the Crystallography Open Database"}, "values": {"host_band_gap_eV": 1.9, "stable_charges": [2, 0, -2], "further_charges_may_be_stable": true, "transition_levels": [{"charges": "+2/0", "above_valence_band_eV": 1.34, "below_conduction_band_eV": 0.57}, {"charges": "0/-2", "above_valence_band_eV": 1.42, "below_conduction_band_eV": 0.48}]}, "ground_state": {"method": "r²SCAN+rVV10", "program": "our DFT code", "energy_above_hull_meV_per_atom": 0, "magnetic_order": "none"}, "notes_on_the_results": {"notes": ["VASP then ran DD-RSH-CAM on five of the defect's structures and on the perfect cell, with the atoms held. Those are the states that were stable in r²SCAN or might become so, and the hybrid hasn't tested any other charge. The valence-band top is the perfect cell's highest level, moved by r²SCAN's step from its k-point to the true top, and the gap of 1.9 eV is DD-RSH-CAM's by our DFT code. These values leave out spin–orbit coupling, which narrows the ground state's gap by 0.08 eV. DD-RSH-CAM's share of exact exchange falls from 100% at short range to 14% at long range, which is the inverse of the crystal's electronic permittivity, and is half way between at 0.4 Å.", "As the Fermi level rises through the gap, the defect's charge goes from +2 to 0, then −2. (+2/0) lies 1.34 eV above the valence-band top and 0.57 eV below the conduction-band bottom. It takes more than one electron at once (negative U), and there the charge +1 lies 0.27 eV higher. (0/−2) lies 1.42 eV above the valence-band top and 0.48 eV below the conduction-band bottom. It takes more than one electron at once, but there the charge −1 lies 0.08 eV higher, so near that a negative U isn't shown.", "Counting from the valence-band top, the study from r²SCAN+rVV10's energies, in HSE06's gap of 1.6 eV, has (+2/0) at 1.01 eV; (0/−2) at 1.12 eV. That puts (+2/0) 0.56 eV and (0/−2) 0.45 eV below HSE06's conduction-band bottom.", "At a charge of +2, its 2 nearest Hg (at first 2.66 Å away) move about 0.9 Å outwards. At a charge of 0, its 2 nearest Hg (at first 2.66 Å away) move by 0.5 to 0.8 Å inwards. At a charge of −2, its 2 nearest Hg (at first 2.66 Å away) move about 0.85 Å inwards."]}, "run_times": {"this_property": ["Our DFT code, r²SCAN DFPT permittivity and Born charges with their ground state (16 atoms, 60 k-points, 180-point k-mesh for the density and further k-points of its own for the field's response): 4.8 min on 16 vCPUs (Intel Xeon).", "Our DFT code, RPA@r²SCAN dielectric matrix at one q-point with its ground state (16 atoms, 2 k-points, 2,070 empty bands, 150 eV screening cutoff): 79 s on 16 vCPUs (AMD EPYC).", "Our DFT code, DD-RSH-CAM single point (16 atoms, 30 k-points): 2.0 min on 32 vCPUs (AMD EPYC).", "Our DFT code, DD-RSH-CAM's screened stand-in single point with band energies (16 atoms, 30 k-points, bands at 2 k-points): 3.0 min on 32 vCPUs (AMD EPYC).", "Our DFT code, r²SCAN single point, 2 runs (16 atoms): 19 s (24 k-points) and 53 s (80 k-points) on 4 vCPUs (AMD EPYC).", "Our DFT code, r²SCAN single point with band energies (16 atoms, 24 k-points, bands at 44 k-points): 22 s on 16 vCPUs (Intel Xeon).", "Our DFT code, r²SCAN single point with band energies, 2 runs (16 atoms, 24 k-points): 22 s (bands at 7 k-points) and 26 s (bands at 8 k-points) on 4 vCPUs (AMD EPYC).", "Our DFT code, HSE06 single point with band energies (16 atoms, 30 k-points, bands at 2 k-points): 3.6 min on 32 vCPUs (Intel Xeon).", "Our DFT code, r²SCAN single point with band energies (16 atoms, 40 k-points, bands at 4 k-points): 28 s on 4 vCPUs (AMD EPYC).", "Our DFT code, r²SCAN DFPT Γ-point phonons, permittivity and Born charges with their ground state (16 atoms, 60 k-points, 180-point k-mesh for the density and further k-points of its own for the field's response): 4.5 min on 16 vCPUs (AMD EPYC).", "pydefect, finite-size charge corrections, 20 runs: 2 to 4 s each on 4 vCPUs (AMD EPYC), summing to 49 s.", "Its runs, timed or not, include those on the perfect crystal, and the semilocal search for the defect's structures."]}}